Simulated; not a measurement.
{"material": "amorphous Al₀.₅Si₀.₅O₀.₇N₀.₇ on Si", "family": "amorphous insulators on silicon, germanium and other cubic channels", "design": {"channel": "Si", "host": "Al", "guest": "Si", "share": 0.5, "nitrogen": 0.5}, "what": "one cell of amorphous Al₀.₅Si₀.₅O₀.₇N₀.₇", "formula": "Al26N36O37Si26", "method": "Quenched from the melt with the learned potential PET-MAD, which also gave the vibrations, and relaxed with its cell in r²SCAN (our DFT code). The gap with vibrations is from one snapshot, so its difference from the gap at rest is noisy. A gap is at Γ. It passes over one filled level for every 20 anions, and up to as many empty ones that are spread over fewer than ten atoms. The optical permittivity is from r²SCAN in VASP.", "check_against_measurements": {"summary": "This method failed its check, against internal photoemission from one group on 12 channels and photoemission from seven groups on silicon. Between channels, a change in the insulator's conduction edge over the channel's valence edge was 0.68 eV off (root mean square), where 0.5 was allowed and predicting no change gives 0.70. A change of insulator was 0.69 eV off for electrons, against 0.64, and 0.87 for holes, against 0.92. Without silica, both were about twice as far off as predicting no change. Against internal photoemission, the conduction edges of insulators other than silica lay 0.5 eV too low on silicon, on average, and 0.5 eV too high on germanium. Barriers for holes were 0.7 eV too high on average, and Al₂O₃'s and HfO₂'s on silicon 0.9 to 2.3 eV too high. Nine of the alloy channels weren't compared, SiGe among them. The channel's gap, which the barrier for electrons subtracts, is unchecked, as are the density, the permittivity and the bonds.", "properties": {}}, "caveats": ["By our own rule, a cell is partly crystallised if its cations' strongest Bragg peak is over half a perfect crystal's. Glassy ones have 0.15 to 0.4 of it, and some lie between.", "The hybrid's gaps of these glasses can miss those of real films by about 2 eV either way. Silica's is 9.9 eV against a measured 8.9 (Afanas'ev and Stesmans, 2000)."], "quench_ps": 13.8, "partly_crystallised": false, "density_g_cm3": 2.764, "optical_permittivity_zz": 3.17, "gap_ev": {"r2scan": 3.643, "hse06": 4.539, "dielectric_dependent_pbe0": 5.853, "dielectric_dependent_pbe0_with_vibrations": 5.647}, "cations": {"Al": {"anions_around": 4.231, "median_bond_angstrom": 1.852}, "Si": {"anions_around": 4.077, "median_bond_angstrom": 1.693}}, "largest_force_left_ev_angstrom": 0.043, "structure_from_learned_potential": {"lattice_angstrom": [[11.551, 0.0, 0.0], [0.0, 11.551, 0.0], [0.0, 0.0, 11.551]], "sites_fractional": [["O", 0.9783, 0.3411, 0.9495], ["O", 0.8265, 0.7592, 0.6856], ["O", 0.3577, 0.2809, 0.2644], ["N", 0.5235, 0.3082, 0.6699], ["Al", 0.4302, 0.298, 0.1334], ["N", 0.3323, 0.5944, 0.9347], ["Al", 0.9149, 0.4548, 0.6327], ["O", 0.8304, 0.0001, 0.6821], ["Al", 0.5071, 0.1431, 0.708], ["O", 0.169, 0.0746, 0.2188], ["N", 0.4854, 0.5314, 0.5455], ["O", 0.804, 0.6734, 0.9019], ["Si", 0.7638, 0.6609, 0.5997], ["N", 0.0503, 0.7545, 0.591], ["Al", 0.8551, 0.2602, 0.0175], ["O", 0.1479, 0.2615, 0.0702], ["Al", 0.5443, 0.5597, 0.6845], ["Al", 0.3315, 0.5748, 0.5654], ["Al", 0.3417, 0.4333, 0.8706], ["Al", 0.3576, 0.2995, 0.6238], ["Si", 0.1573, 0.3984, 0.6661], ["Si", 0.1444, 0.5289, 0.2122], ["Si", 0.9683, 0.2624, 0.5704], ["Al", 0.0431, 0.3663, 0.3472], ["O", 0.2794, 0.6821, 0.458], ["Al", 0.5425, 0.3821, 0.5261], ["Si", 0.9809, 0.7344, 0.1862], ["N", 0.9661, 0.7834, 0.0423], ["Al", 0.9376, 0.7607, 0.4652], ["N", 0.6946, 0.1222, 0.2129], ["N", 0.704, 0.0809, 0.4849], ["Al", 0.5926, 0.8636, 0.955], ["N", 0.5957, 0.5573, 0.04], ["N", 0.1948, 0.834, 0.9276], ["Si", 0.3938, 0.2032, 0.3726], ["O", 0.089, 0.2258, 0.3614], ["Si", 0.3284, 0.0501, 0.5646], ["Al", 0.3096, 0.6737, 0.3101], ["N", 0.2926, 0.1106, 0.4273], ["N", 0.8017, 0.6812, 0.463], ["O", 0.7052, 0.7921, 0.0616], ["O", 0.8953, 0.0338, 0.2993], ["Si", 0.8289, 0.7214, 0.0287], ["Si", 0.8285, 0.0374, 0.5447], ["N", 0.5345, 0.9369, 0.1977], ["O", 0.1461, 0.476, 0.3433], ["O", 0.6398, 0.6783, 0.6729], ["N", 0.1508, 0.4946, 0.0629], ["O", 0.5666, 0.358, 0.1463], ["N", 0.9077, 0.3109, 0.6944], ["N", 0.0611, 0.5095, 0.6586], ["Al", 0.0799, 0.1365, 0.1189], ["Si", 0.5433, 0.3318, 0.8194], ["O", 0.9274, 0.1379, 0.5292], ["O", 0.2731, 0.4323, 0.5859], ["N", 0.4493, 0.2231, 0.8619], ["O", 0.6443, 0.3477, 0.9178], ["O", 0.8201, 0.2462, 0.3298], ["N", 0.0737, 0.6773, 0.8331], ["Si", 0.8002, 0.372, 0.3958], ["N", 0.3088, 0.1544, 0.6686], ["Si", 0.8577, 0.4774, 0.1754], ["Al", 0.2148, 0.786, 0.5686], ["Si", 0.4177, 0.8665, 0.1479], ["O", 0.6688, 0.3347, 0.4467], ["Si", 0.8368, 0.1374, 0.227], ["Si", 0.0687, 0.3742, 0.0605], ["N", 0.2333, 0.3504, 0.7872], ["Al", 0.6733, 0.1854, 0.3668], ["N", 0.8531, 0.6398, 0.1638], ["O", 0.5738, 0.8863, 0.4456], ["N", 0.4917, 0.4825, 0.8144], ["O", 0.0969, 0.6628, 0.2191], ["N", 0.786, 0.4825, 0.3054], ["N", 0.2533, 0.6702, 0.6837], ["O", 0.3621, 0.399, 0.028], ["Si", 0.9719, 0.9458, 0.3715], ["N", 0.2991, 0.5684, 0.2013], ["Al", 0.936, 0.873, 0.6722], ["Al", 0.4992, 0.6065, 0.9261], ["Al", 0.7147, 0.7515, 0.8035], ["Si", 0.555, 0.0823, 0.199], ["O", 0.3976, 0.791, 0.2744], ["N", 0.4767, 0.0461, 0.5825], ["O", 0.2672, 0.9237, 0.5766], ["Al", 0.7604, 0.6362, 0.3189], ["Si", 0.049, 0.8007, 0.9096], ["N", 0.9281, 0.1765, 0.1265], ["Al", 0.2372, 0.6976, 0.8539], ["O", 0.626, 0.7018, 0.2723], ["N", 0.4674, 0.1473, 0.0993], ["Al", 0.551, 0.8304, 0.3146], ["O", 0.6418, 0.1239, 0.7697], ["N", 0.9872, 0.9103, 0.8248], ["O", 0.3006, 0.9221, 0.1045], ["Al", 0.2462, 0.181, 0.8124], ["Si", 0.1638, 0.1068, 0.3537], ["O", 0.4227, 0.2974, 0.477], ["Al", 0.9658, 0.2507, 0.8213], ["O", 0.0865, 0.0221, 0.0063], ["N", 0.9674, 0.8106, 0.3118], ["Si", 0.0952, 0.6478, 0.6926], ["O", 0.7109, 0.8993, 0.8564], ["O", 0.481, 0.7689, 0.0642], ["Si", 0.2288, 0.9619, 0.9869], ["O", 0.1076, 0.2867, 0.5911], ["Si", 0.0015, 0.0436, 0.8853], ["O", 0.0836, 0.146, 0.8171], ["Si", 0.2948, 0.5255, 0.0621], ["O", 0.5671, 0.7335, 0.8674], ["Al", 0.7558, 0.0429, 0.8111], ["N", 0.7881, 0.3974, 0.0753], ["N", 0.521, 0.1238, 0.3518], ["Si", 0.4374, 0.1075, 0.9611], ["Al", 0.6049, 0.6868, 0.1196], ["N", 0.9051, 0.916, 0.504], ["N", 0.9957, 0.4199, 0.1908], ["O", 0.0968, 0.9948, 0.4088], ["Si", 0.6446, 0.4182, 0.0476], ["O", 0.7875, 0.5294, 0.6407], ["N", 0.2942, 0.0763, 0.9269], ["N", 0.9262, 0.378, 0.4754], ["N", 0.8749, 0.1301, 0.8925], ["O", 0.5089, 0.986, 0.9415], ["Si", 0.569, 0.0231, 0.4755]]}, "structure_after_r2scan": {"lattice_angstrom": [[11.412, 0.117, -0.202], [0.117, 11.474, 0.138], [-0.202, 0.138, 11.606]], "sites_fractional": [["O", 0.9653, 0.3481, 0.9416], ["O", 0.8243, 0.7598, 0.6866], ["O", 0.3537, 0.2847, 0.2671], ["N", 0.5269, 0.3013, 0.6708], ["Al", 0.4284, 0.2978, 0.1397], ["N", 0.3416, 0.5894, 0.9299], ["Al", 0.9087, 0.4565, 0.6285], ["O", 0.8218, 0.0013, 0.6803], ["Al", 0.501, 0.1379, 0.6993], ["O", 0.156, 0.0759, 0.2215], ["N", 0.4893, 0.5274, 0.5508], ["O", 0.8062, 0.6792, 0.9044], ["Si", 0.7569, 0.6658, 0.6008], ["N", 0.0488, 0.7563, 0.5938], ["Al", 0.8333, 0.2736, 0.0057], ["O", 0.1374, 0.2607, 0.0644], ["Al", 0.5611, 0.5455, 0.6879], ["Al", 0.3348, 0.576, 0.5639], ["Al", 0.3722, 0.3942, 0.8745], ["Al", 0.3578, 0.3033, 0.629], ["Si", 0.1596, 0.4017, 0.6659], ["Si", 0.1468, 0.5219, 0.2046], ["Si", 0.9692, 0.263, 0.5716], ["Al", 0.0488, 0.3709, 0.351], ["O", 0.2734, 0.6834, 0.4535], ["Al", 0.5427, 0.3775, 0.5271], ["Si", 0.988, 0.7396, 0.1905], ["N", 0.9724, 0.7862, 0.0438], ["Al", 0.9363, 0.7617, 0.4695], ["N", 0.6875, 0.1196, 0.2155], ["N", 0.7039, 0.0857, 0.4839], ["Al", 0.5866, 0.8652, 0.9512], ["N", 0.5972, 0.5587, 0.0451], ["N", 0.2017, 0.835, 0.9245], ["Si", 0.3902, 0.2041, 0.3764], ["O", 0.087, 0.2269, 0.3671], ["Si", 0.3337, 0.0439, 0.5656], ["Al", 0.2846, 0.6703, 0.3003], ["N", 0.2923, 0.1079, 0.4295], ["N", 0.7998, 0.6839, 0.4665], ["O", 0.7047, 0.7967, 0.0599], ["O", 0.8988, 0.039, 0.2957], ["Si", 0.8319, 0.7278, 0.0298], ["Si", 0.8302, 0.0404, 0.5446], ["N", 0.5254, 0.9334, 0.2085], ["O", 0.1543, 0.4774, 0.3425], ["O", 0.634, 0.6829, 0.6735], ["N", 0.1458, 0.4979, 0.0531], ["O", 0.57, 0.3519, 0.1477], ["N", 0.9006, 0.3106, 0.6882], ["N", 0.0564, 0.5099, 0.6609], ["Al", 0.0678, 0.137, 0.1136], ["Si", 0.5754, 0.3011, 0.8215], ["O", 0.9329, 0.1367, 0.5326], ["O", 0.2695, 0.4357, 0.581], ["N", 0.4536, 0.2396, 0.8792], ["O", 0.6768, 0.3235, 0.9324], ["O", 0.8161, 0.2497, 0.3236], ["N", 0.0796, 0.6768, 0.8338], ["Si", 0.799, 0.3727, 0.392], ["N", 0.3243, 0.1475, 0.672], ["Si", 0.8635, 0.4878, 0.1804], ["Al", 0.2134, 0.7843, 0.5664], ["Si", 0.4114, 0.865, 0.1506], ["O", 0.6672, 0.3369, 0.4417], ["Si", 0.8303, 0.1412, 0.2211], ["Si", 0.0616, 0.3788, 0.0526], ["N", 0.2471, 0.3445, 0.7787], ["Al", 0.6703, 0.1881, 0.3625], ["N", 0.86, 0.6476, 0.168], ["O", 0.5821, 0.8823, 0.4463], ["N", 0.5188, 0.4683, 0.8212], ["O", 0.1113, 0.6672, 0.2247], ["N", 0.7902, 0.4892, 0.306], ["N", 0.2551, 0.6672, 0.682], ["O", 0.3584, 0.3924, 0.0315], ["Si", 0.9711, 0.9468, 0.3737], ["N", 0.3007, 0.5606, 0.1939], ["Al", 0.9356, 0.8705, 0.672], ["Al", 0.5047, 0.5979, 0.9198], ["Al", 0.7101, 0.7554, 0.8019], ["Si", 0.5477, 0.0775, 0.205], ["O", 0.3886, 0.7808, 0.2706], ["N", 0.4849, 0.0348, 0.5828], ["O", 0.2701, 0.9203, 0.5817], ["Al", 0.7633, 0.6421, 0.3209], ["Si", 0.0547, 0.799, 0.9096], ["N", 0.9124, 0.1798, 0.1146], ["Al", 0.2459, 0.6968, 0.8505], ["O", 0.6255, 0.7022, 0.2704], ["N", 0.4565, 0.1457, 0.1064], ["Al", 0.5421, 0.8216, 0.3217], ["O", 0.6365, 0.1481, 0.7859], ["N", 0.9874, 0.9093, 0.8221], ["O", 0.2933, 0.9286, 0.1077], ["Al", 0.2395, 0.1764, 0.8024], ["Si", 0.1599, 0.1053, 0.3557], ["O", 0.4195, 0.2949, 0.4808], ["Al", 0.9578, 0.2523, 0.8195], ["O", 0.0852, 0.0233, 0.0017], ["N", 0.9687, 0.8107, 0.3165], ["Si", 0.0972, 0.647, 0.6947], ["O", 0.7016, 0.9049, 0.8494], ["O", 0.478, 0.7788, 0.0604], ["Si", 0.2285, 0.9646, 0.983], ["O", 0.1094, 0.2854, 0.5984], ["Si", 0.9989, 0.043, 0.8788], ["O", 0.0793, 0.1463, 0.8092], ["Si", 0.294, 0.5236, 0.0529], ["O", 0.5656, 0.7337, 0.8683], ["Al", 0.753, 0.0469, 0.8093], ["N", 0.7937, 0.4089, 0.0841], ["N", 0.5175, 0.1222, 0.3539], ["Si", 0.4345, 0.1148, 0.9659], ["Al", 0.6022, 0.6916, 0.1181], ["N", 0.9032, 0.918, 0.5035], ["N", 0.0042, 0.4276, 0.1909], ["O", 0.0983, 0.9918, 0.4138], ["Si", 0.6491, 0.421, 0.0587], ["O", 0.7751, 0.5284, 0.6403], ["N", 0.2932, 0.0795, 0.9228], ["N", 0.9275, 0.3792, 0.4736], ["N", 0.873, 0.1293, 0.8852], ["O", 0.513, 0.9971, 0.9432], ["Si", 0.5726, 0.0201, 0.473]]}, "run_times": ["r²SCAN and HSE06 on the channel's crystal in our DFT code (8 atoms): 26 s on 16 vCPUs (Intel Xeon).", "melt, quench and vibrations of the glass with PET-MAD, 6 runs (125 atoms): 3,149 to 3,242 s each on 4 vCPUs (AMD EPYC).", "r²SCAN relaxation of the glass in our DFT code, 6 runs (125 atoms): 119 to 479 s each on 16 vCPUs (AMD EPYC).", "levels of the glass in our DFT code, once with HSE06 and twice with dielectric-dependent PBE0, 6 runs (125 atoms): 176 to 347 s each on 16 vCPUs (AMD EPYC, Intel Xeon).", "melt and quench of the insulator on the channel with PET-MAD, 10 runs (245 atoms): 767 to 2,510 s each on 16 vCPUs (AMD EPYC, Intel Xeon).", "r²SCAN relaxation of the stack in our DFT code, 10 runs (245 atoms): 85 to 285 s each on 16 vCPUs (AMD EPYC, Intel Xeon)."]}